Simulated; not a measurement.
{"formula": "HfRhGe2", "space_group": "Pbam", "property": "plasma frequency and Fermi velocity", "method": {"name": "r²SCAN", "program": "The DFT code and BoltzTraP2 26.3.1", "known_error": "In our tests on 28 metals, its plasma frequencies missed the measured ones by 13% in the median and were mostly too high, most of all in the magnets Fe and FeSn, at 1.7 and 2.6 times the measured."}, "notes": ["BoltzTraP2 interpolated the bands from 2367 irreducible k-points. The sums over the Fermi surface are at 300 K, without spin–orbit coupling. The plasma frequency is Drude's, unscreened. All electrons are taken to have one mean free path λ, which isn't calculated. Correlations that make electrons heavier are left out."], "structure": {"cell": {"a": 9.283, "b": 10.486, "c": 7.987}, "sites": [["Hf", "4g", 0.1631, 0.1819, 0], ["Hf", "8i", 0.1693, 0.4528, 0.2447], ["Rh", "4e", 0, 0, 0.2474], ["Rh", "8i", 0.0997, 0.7459, 0.2518], ["Ge", "4g", 0.0406, 0.6146, 0], ["Ge", "4g", 0.1338, 0.8997, 0], ["Ge", "4h", 0.044, 0.6122, 0.5], ["Ge", "4h", 0.1381, 0.9062, 0.5], ["Ge", "8i", 0.1548, 0.1831, 0.3483]], "relaxed_in": "r²SCAN", "starting_structure": "a measured one from the Crystallography Open Database"}, "values": {"plasma_frequency_eV": 2.11, "rms_fermi_velocity_1e5_m_per_s": 2.27, "resistivity_times_mean_free_path_1e-16_ohm_m2": 27.0, "lowest_plasma_frequency_eV": 1.78, "highest_plasma_frequency_eV": 2.34, "resistivity_times_mean_free_path_along_best_axis_1e-16_ohm_m2": 23.9, "resistivity_times_mean_free_path_along_worst_axis_1e-16_ohm_m2": 36.2}, "ground_state": {"method": "r²SCAN", "program": "dft", "energy_above_hull_meV_per_atom": 48, "magnetic_order": "none"}, "notes_on_the_results": {"notes": ["The plasma frequency is 2.34 eV along c, 2.17 along a and 1.78 along b, with a root mean square of 2.11. On their own k-mesh, these sums have 0.54 states per eV and atom at the Fermi level.", "The resistivity times λ is 23.9 × 10⁻¹⁶ Ω m² along a, 23.9 along c and 36.2 along b, with a harmonic mean of 27.0."]}, "run_times": {"this_property": ["r²SCAN single point with band energies, 16 runs (48 atoms, 72 k-points): from 1.9 min (bands at 30 k-points) to 14 min (bands at 473 k-points) on 16 vCPUs (Intel Xeon), summing to 2.6 h.", "BoltzTraP2, band interpolation and Boltzmann transport, 6 runs (48 atoms): from 2 s (14 bands, 140 irreducible k-points) to 45 s (14 bands, 2,367 irreducible k-points) on 4 vCPUs (AMD EPYC), summing to 66 s.", "Together these used 42 vCPU-hours."]}}